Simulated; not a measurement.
{"formula": "Ta3V3Rh2", "space_group": "Pmm2", "property": "electric field gradients and quadrupole couplings", "method": {"name": "r²SCAN", "program": "dft", "known_error": "In our tests on 74 crystals, 83 quadrupole couplings of various elements lay typically 10% from the measured ones, and within 25% four times in five, though small ones can be far off."}, "notes": ["The gradients are for atoms at rest. Vzz is the tensor's principal value of largest size. A coupling is the size of eQVzz/h, for the isotope's tabulated quadrupole moment Q (Stone, IAEA, INDC(NDS)-0833, 2021). A site's number counts its element's sites in the structure's order.", "Spin–orbit coupling is left out, which can move the gradients at and beside Ta. In our tests it moved some heavy elements' by next to nothing, and Bi's in Bi₂Se₃ by over half."], "caution": "Some of these results are doubtful; see the notes after them.", "values": {"sites": {"Ta1": {"Vzz_1e21_V_per_m2": 23.5, "asymmetry": 0.59, "isotope": "181Ta", "quadrupole_coupling_size_MHz": 1805, "highest_NQR_line_MHz": 373}, "Ta2": {"Vzz_1e21_V_per_m2": 23.9, "asymmetry": 0.2, "isotope": "181Ta", "quadrupole_coupling_size_MHz": 1828, "highest_NQR_line_MHz": 390}, "V1": {"Vzz_1e21_V_per_m2": -1.75, "asymmetry": 0.52, "Vzz_axis": "along a", "isotope": "51V", "quadrupole_coupling_size_MHz": 2.2, "highest_NQR_line_MHz": 0.458}, "V2": {"Vzz_1e21_V_per_m2": -1.16, "asymmetry": 0.64, "Vzz_axis": "at 74° to its shortest bond (to V)", "isotope": "51V", "quadrupole_coupling_size_MHz": 1.46, "highest_NQR_line_MHz": 0.3}, "Rh1": {"Vzz_1e21_V_per_m2": -1.6, "asymmetry": 0.95}, "Rh2": {"Vzz_1e21_V_per_m2": -2.83, "asymmetry": 0.31}}}, "structure": {"cell": {"a": 4.907, "b": 5.047, "c": 4.94}, "sites": [["Ta", "1a", 0, 0, 0], ["Ta", "2h", 0.5, 0.2507, 0.2623], ["V", "1a", 0, 0, 0.5022], ["V", "2f", 0.2494, 0.5, 0.7559], ["Rh", "1b", 0, 0.5, 0.2587], ["Rh", "1c", 0.5, 0, 0.7568]], "relaxed_in": "r²SCAN", "starting_structure": "a calculated one from the Open Quantum Materials Database"}, "ground_state": {"method": "r²SCAN", "program": "dft", "energy_above_hull_meV_per_atom": 66, "magnetic_order": "none"}, "notes_on_the_results": {"notes": ["By Löwdin's projections, V1's d orbitals hold 3.92 electrons, and dxy + dx²−y² − (dxz + dyz)/2 − dz² is +0.19, with z along the axis of Vzz; V2's d orbitals hold 3.89 electrons, and dxy + dx²−y² − (dxz + dyz)/2 − dz² is +0.12, with z along the axis of Vzz. These counts move charge from anions to cations, so they compare only between sites with like neighbours, and to about 0.03 electron. A positive imbalance makes Vzz more positive, but uneven p orbitals, which aren't counted, often outweigh it.", "At Ta1, Ta2, Rh1 and Rh2, a coarser mesh of k-points may change the gradient by up to a quarter, or by 0.04 × 10²¹ V/m² where it is small.", "Where the asymmetry is near 1, Vzz's sign and axis say little."]}, "run_times": {"this_property": ["r²SCAN single point with electric field gradients, 2 runs (8 atoms): 25 s (1,458 k-points) and 27 s (3,168 k-points) on 16 vCPUs.", "r²SCAN single point (8 atoms, 686 k-points): 30 s on 4 vCPUs (AMD EPYC).", "Together these used 16 vCPU-minutes."]}}